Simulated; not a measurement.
{"formula": "Sc2Ni2Cu", "space_group": "Immm", "property": "optical response and colour of a metal", "method": {"name": "r²SCAN", "program": "dft", "known_error": "In our tests on 21 metals, its reflectance near 633 nm missed the measured one by 4 percentage points in the median, but by 19 to 28 in copper, TiN and AuAl₂, and in an earlier test by 38 in VN."}, "notes": ["The spectrum is that of independent particles, without local fields or spin–orbit coupling. The free electrons' damping isn't calculated, but taken as 0.1 eV. The transitions between bands are smeared by 0.1 eV, and their lifetimes, which would smooth peaks and dips, are left out.", "A reflectance is a flat surface's at normal incidence, and the colour is that of its mirror reflection in daylight. They and ε are means over polarisations. The film is free-standing and has that mean ε, and the sunlight is AM1.5G. The sphere is far smaller than the wavelength, and a value for a range is a mean over photon energy.", "r²SCAN puts the filled d bands of Cu too high, so any transitions from them begin too low, in a true metal by some tenths of an eV.", "The lowest plasmon is taken as the first energy at which ε₁ rises through zero with an ε₂ under 2, or under 5 if that zero is sharp. The strongest peak of energy loss can lie far higher. Over 8 eV ε₁ often grazes zero, so the plasmon can be many eV wide, and another zero could have counted. Its energy hasn't been tested against measurement."], "values": {"unscreened_plasma_energy_of_free_electrons_eV": 3.6, "least_unscreened_plasma_energy_over_polarisations_eV": 2.69, "polarisation_of_plasmon_and_onset": "along a", "lowest_plasmon_eV": 13.21, "interband_onset_eV": null, "reflectance_percent": {"450 nm": 55, "550 nm": 55, "633 nm": 52, "650 nm": 52}, "permittivity_at_633_nm": {"ε1": 0.52, "ε2": 21}, "interband_ε2": {"0.5 eV": 76, "0.75 eV": 45, "1 eV": 33, "1.25 eV": 25, "1.5 eV": 22, "2 eV": 21, "3 eV": 13, "5 eV": 6.7}, "colour_CIELAB": {"L*": 79, "a*": -2, "b*": 0, "C*": 2}, "sunlight_absorbed_by_an_opaque_piece_percent": 40, "daylight_through_a_10_nm_film_percent": 23, "width_of_hyperbolic_range_eV": 0.0, "absorption_of_a_small_sphere_in_water_um2_per_um3": {"400 to 700 nm": 16, "700 to 1350 nm": 5.9}, "mean_interband_ε2_from_800_to_2500_nm": 37}, "structure": {"cell": {"a": 3.999, "b": 5.115, "c": 7.441}, "sites": [["Sc", "4i", 0, 0, 0.2951], ["Ni", "4g", 0, 0.2708, 0], ["Cu", "2b", 0, 0.5, 0.5]], "relaxed_in": "r²SCAN", "starting_structure": "a calculated one from the Alexandria database"}, "ground_state": {"method": "r²SCAN", "program": "dft", "energy_above_hull_meV_per_atom": 1, "magnetic_order": "none"}, "notes_on_the_results": {"notes": ["The free electrons' plasma energy is 3.60 eV (4.8 along a, 2.7 along b and 3.0 along c). The plasmon is given for light polarised along a, where the crystal conducts best. That polarisation's ε₁ first rises through zero at 1.90 eV, but with an ε₂ of 13 that is too damped to count as a plasmon. The lowest zero that is sharp, or has little loss, is the plasmon at 13.21 eV.", "Up to 8 eV, the mean ε₂ of the transitions between bands has a local peak of 3.1 at 7.6 eV. For light polarised along a, the ε₂ of the transitions between bands is already over 1 at 0.3 eV, the lowest energy that is looked at, so no onset is given. A clear window, in which it stays under 1 just above the plasmon, is looked for only where the plasmon lies under 5 eV.", "At 633 nm, by axis, ε is 1.3 + 15i along a, −5.1 + 30i along b and 5.4 + 17i along c. Depending on the polarisation, it reflects 47% along a, 63% along b and 46% along c, a contrast of 17 points.", "The absorption of a small sphere of it in water has no strong, clear peak between 0.5 and 5 eV, but rises to 77 μm² per μm³ by 5 eV. The sphere's plasmon needs ε₁ near −3.5 and a small ε₂.", "From 0.77 eV to 2.84 eV, ε₁ is negative for one polarisation and positive for another, and that is the widest of several such stretches. But to count as hyperbolic it has to be larger in size than ε₂ in both, and no such range is 0.05 eV wide. Within that stretch it comes nearest at 2.32 eV, where ε is −3.7 + 16i along a, −8.9 + 21i along b and 5.9 + 17i along c."]}, "run_times": {"this_property": ["r²SCAN single point with independent-particle optics (5 atoms, 756 k-points, 44 empty bands): 11 min on 4 vCPUs (AMD EPYC)."]}}